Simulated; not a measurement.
{"formula": "Nb2MnSi2", "space_group": "C2/m", "property": "magnetic ground state among collinear orders", "method": {"name": "r²SCAN", "program": "dft", "known_error": "On metals of V to Ni other than oxides and halides in our tests, it told rightly whether a magnet has a net moment or is an antiferromagnet in 82 of 96, made strong magnets' net moments 14% too large on average, and gave moments to 13 of 22 that have no magnetic order. Its competing phases and elements may have used any of our builds. Put on one zero, their energies agreed within 0.13 meV per atom in nine of ten, but about one magnetic run in fifty ended in another state."}, "notes": ["The moments are spins alone, and a site's is that within a sphere whose radius is about 0.4 of its atom's shortest bond.", "A label such as Nb1 counts that element's sites, in the structure's order.", "Plain r²SCAN's moments in the antiferromagnetic metals that we tested were about right where the measured ones are large, but 1 to 2 μB too high where those are about 2 μB or less. Plain r²SCAN also gives moments, small or large, to many metals that have no magnetic order."], "caution": "Some of these results are doubtful; see the notes after them.", "values": {"magnetic_order": "antiferromagnetic", "kind_of_order_is_decided_in_this_method": true, "net_moment_μB_per_formula_unit": 0.0, "site_moments_μB": {"Nb1": [0.05, -0.05], "Nb2": [0.08, -0.08], "Mn": [2.31, -2.31], "Si1": [0.03, -0.03]}, "list_of_orders": [{"order": "the ground state's order (spins opposed in none of the Mn–Mn pairs at 2.84 Å, none at 5.12 Å and all at 6.05 Å)", "energy_meV_per_magnetic_atom": -14.0}, {"order": "parallel spins", "energy_meV_per_magnetic_atom": 0}, {"order": "spins opposed in none of the Mn–Mn pairs at 2.84 Å, all at 5.12 Å and all at 6.05 Å", "energy_meV_per_magnetic_atom": 4.3}, {"order": "spins opposed in none of the Mn–Mn pairs at 2.84 Å, all at 5.12 Å and none at 6.05 Å", "energy_meV_per_magnetic_atom": 11.5}, {"order": "spins opposed in all of the Mn–Mn pairs at 2.84 Å, none at 5.12 Å and none at 6.05 Å", "energy_meV_per_magnetic_atom": 79}]}, "structure": {"cell": {"a": 10.101, "b": 3.593, "c": 9.245, "beta": 118.72}, "sites": [["Nb", "4i", 0.0179, 0, 0.1837], ["Nb", "4i", 0.1892, 0, 0.6087], ["Mn", "4i", 0.2881, 0, 0.1339], ["Si", "4i", 0.3687, 0, 0.9354], ["Si", "4i", 0.4752, 0, 0.613]], "relaxed_in": "r²SCAN", "starting_structure": "a calculated one from the Alexandria database"}, "ground_state": {"method": "r²SCAN", "program": "dft", "energy_above_hull_meV_per_atom": 73}, "notes_on_the_results": {"notes": ["By their coarse meshes of k-points, the list's energies can be several meV off.", "Spins are parallel out to 5.88 Å, and opposed in all of the Mn–Mn pairs at 6.02 Å and in none at 6.25 Å. The spins form (001) layers 2.2 to 5.9 Å apart, two up and two down.", "This is the lowest state found from 18 collinear starts. The list's distances and energies, per Mn, are from rougher runs with fewer k-points, on the structure relaxed from parallel spins. With the two compared states relaxed and with the full k-points, this state lies 15.2 meV per Mn below parallel spins. The list leaves out further states, from +85 up."]}}